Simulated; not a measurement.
{"material": "amorphous Ca₂Nb₂O₇ on 4H-SiC", "family": "amorphous insulators on GaN and silicon carbide", "design": {"channel": "4H-SiC", "host": "Nb", "guest": "Ca", "share": 0.5, "nitrogen": 0}, "what": "one periodic stack of amorphous Ca₂Nb₂O₇ and 4H-SiC(0001), with two interfaces", "formula": "Ca18Nb18C120H24O75Si120", "method": "Quenched from the melt with the learned potential PET-MAD, and partly relaxed in r²SCAN with the channel's inner planes held. The barriers use this stack's line-up, HSE06 edges for the channel, and dielectric-dependent PBE0 edges for the vibrating glass. The channel is two mirrored halves, whose backs are capped with hydrogen and face each other across a gap.", "check_against_measurements": {"summary": "Barriers for holes were compared with 18 photoemission values from three groups, mostly of simple oxides on GaN. A change of insulator within one group's values was 0.63 eV off, against 1.03 eV for predicting no change, but among the metal oxides alone it was hardly better than predicting no change. Barriers for electrons failed the same check (1.6 eV off, no better than no change), and oxynitrides, the interface's own dipole and the other properties are unchecked.", "properties": {"barrier for holes": {"bar": "missed, with an error in a change of 0.63 eV, where 0.5 was allowed and predicting no change gives 1.03", "least_change_taken_as_resolved": "0.65 eV"}}, "failed": {"barrier for electrons": "an error in a change of 1.63 eV, against a bar of 0.50 and 1.60 for predicting no change"}}, "known_limit": "Against 12 measured cases on GaN and SiC, ten of this method's conduction edges were within about 0.8 eV, as often high as low. MgO's was about 3 eV too low, and that of an oxide of Al and Ti 1.5 eV too high. So a change in the barrier for electrons between insulators was no better than predicting none.", "caveats": ["By our own rule, a cell is partly crystallised if its cations' strongest Bragg peak is over half a perfect crystal's. Glassy ones have 0.15 to 0.4 of it, and some lie between.", "The hybrid's gaps of these glasses can miss those of real films by about 2 eV either way. Silica's is 9.9 eV against a measured 8.9 (Afanas'ev and Stesmans, 2000), and MgO's barriers on GaN are 2.3 eV for holes and 0.1 for electrons, against a measured 1.2 and 2.8 (Supardan and colleagues, 2019)."], "quench_ps": 13.8, "partly_crystallised": false, "strongest_bragg_peak_of_the_cations": 0.342, "barriers_ev": {"electrons": -0.709, "holes": 3.574}, "r2scan_gap_at_one_k_point_ev": 0.131, "largest_force_left_ev_angstrom": 0.349, "structure_from_learned_potential": {"lattice_angstrom": [[9.228, 5.328, 0.0], [-9.228, 5.328, 0.0], [0.0, 0.0, 51.591]], "sites_fractional": [["Si", 0.0023, 0.5036, 0.5302], ["Si", 0.1646, 0.8365, 0.5299], ["Si", 0.0009, 0.0023, 0.5314], ["Si", 0.1645, 0.3343, 0.5315], ["Si", 0.337, 0.6751, 0.5337], ["Si", 0.3359, 0.1743, 0.5321], ["Si", 0.5035, 0.5024, 0.5304], ["Si", 0.6703, 0.8357, 0.5309], ["Si", 0.5038, 0.0028, 0.5316], ["Si", 0.6654, 0.3335, 0.5305], ["Si", 0.8348, 0.6707, 0.5301], ["Si", 0.8344, 0.1712, 0.5307], ["C", 0.1698, 0.6702, 0.5189], ["C", 0.3357, 0.0046, 0.5201], ["C", 0.1688, 0.1706, 0.519], ["C", 0.334, 0.5043, 0.5207], ["C", 0.502, 0.8359, 0.5195], ["C", 0.5012, 0.3356, 0.5182], ["C", 0.6678, 0.669, 0.5181], ["C", 0.8343, 0.0041, 0.519], ["C", 0.6671, 0.1685, 0.5184], ["C", 0.8337, 0.5014, 0.5191], ["C", 0.9997, 0.8358, 0.5178], ["C", 0.0009, 0.3364, 0.5184], ["Si", 0.1677, 0.6671, 0.4825], ["Si", 0.3339, 0.0012, 0.4829], ["Si", 0.1672, 0.1674, 0.4827], ["Si", 0.3332, 0.501, 0.4832], ["Si", 0.5, 0.8334, 0.4828], ["Si", 0.4999, 0.3334, 0.4822], ["Si", 0.6668, 0.6671, 0.4821], ["Si", 0.8334, 0.0007, 0.4826], ["Si", 0.6665, 0.1666, 0.4823], ["Si", 0.8332, 0.5001, 0.4824], ["Si", 0.9998, 0.8338, 0.482], ["Si", 0.0002, 0.3335, 0.4822], ["C", 0.1667, 0.5, 0.4703], ["C", 0.3333, 0.8333, 0.4703], ["C", 0.1667, 1.0, 0.4703], ["C", 0.3333, 0.3333, 0.4703], ["C", 0.5, 0.6667, 0.4703], ["C", 0.5, 0.1667, 0.4703], ["C", 0.6667, 0.5, 0.4703], ["C", 0.8333, 0.8333, 0.4703], ["C", 0.6667, 1.0, 0.4703], ["C", 0.8333, 0.3333, 0.4703], ["C", 0.0, 0.6667, 0.4703], ["C", 0.0, 0.1667, 0.4703], ["Si", 0.1667, 0.5, 0.4336], ["Si", 0.3333, 0.8333, 0.4336], ["Si", 0.1667, 1.0, 0.4336], ["Si", 0.3333, 0.3333, 0.4336], ["Si", 0.5, 0.6667, 0.4336], ["Si", 0.5, 0.1667, 0.4336], ["Si", 0.6667, 0.5, 0.4336], ["Si", 0.8333, 0.8333, 0.4336], ["Si", 0.6667, 1.0, 0.4336], ["Si", 0.8333, 0.3333, 0.4336], ["Si", 0.0, 0.6667, 0.4336], ["Si", 0.0, 0.1667, 0.4336], ["C", 0.1667, 0.6667, 0.4213], ["C", 0.3333, 0.0, 0.4213], ["C", 0.1667, 0.1667, 0.4213], ["C", 0.3333, 0.5, 0.4213], ["C", 0.5, 0.8333, 0.4213], ["C", 0.5, 0.3333, 0.4213], ["C", 0.6667, 0.6667, 0.4213], ["C", 0.8333, 0.0, 0.4213], ["C", 0.6667, 0.1667, 0.4213], ["C", 0.8333, 0.5, 0.4213], ["C", 0.0, 0.8333, 0.4213], ["C", 0.0, 0.3333, 0.4213], ["Si", 0.1667, 0.6667, 0.3848], ["Si", 0.3333, 0.0, 0.3848], ["Si", 0.1667, 0.1667, 0.3848], ["Si", 0.3333, 0.5, 0.3848], ["Si", 0.5, 0.8333, 0.3848], ["Si", 0.5, 0.3333, 0.3848], ["Si", 0.6667, 0.6667, 0.3848], ["Si", 0.8333, 0.0, 0.3848], ["Si", 0.6667, 0.1667, 0.3848], ["Si", 0.8333, 0.5, 0.3848], ["Si", 0.0, 0.8333, 0.3848], ["Si", 0.0, 0.3333, 0.3848], ["C", 1.0, 0.5, 0.3727], ["C", 0.1667, 0.8333, 0.3727], ["C", 0.0, 0.0, 0.3727], ["C", 0.1667, 0.3333, 0.3727], ["C", 0.3333, 0.6667, 0.3727], ["C", 0.3333, 0.1667, 0.3727], ["C", 0.5, 0.5, 0.3727], ["C", 0.6667, 0.8333, 0.3727], ["C", 0.5, 1.0, 0.3727], ["C", 0.6667, 0.3333, 0.3727], ["C", 0.8333, 0.6667, 0.3727], ["C", 0.8333, 0.1667, 0.3727], ["Si", 1.0, 0.5, 0.336], ["Si", 0.1667, 0.8333, 0.336], ["Si", 0.0, 0.0, 0.336], ["Si", 0.1667, 0.3333, 0.336], ["Si", 0.3333, 0.6667, 0.336], ["Si", 0.3333, 0.1667, 0.336], ["Si", 0.5, 0.5, 0.336], ["Si", 0.6667, 0.8333, 0.336], ["Si", 0.5, 1.0, 0.336], ["Si", 0.6667, 0.3333, 0.336], ["Si", 0.8333, 0.6667, 0.336], ["Si", 0.8333, 0.1667, 0.336], ["C", 0.1667, 0.6667, 0.3237], ["C", 0.3333, 0.0, 0.3237], ["C", 0.1667, 0.1667, 0.3237], ["C", 0.3333, 0.5, 0.3237], ["C", 0.5, 0.8333, 0.3237], ["C", 0.5, 0.3333, 0.3237], ["C", 0.6667, 0.6667, 0.3237], ["C", 0.8333, 0.0, 0.3237], ["C", 0.6667, 0.1667, 0.3237], ["C", 0.8333, 0.5, 0.3237], ["C", 0.0, 0.8333, 0.3237], ["C", 0.0, 0.3333, 0.3237], ["H", 0.1667, 0.6667, 0.303], ["H", 0.3333, 0.0, 0.303], ["H", 0.1667, 0.1667, 0.303], ["H", 0.3333, 0.5, 0.303], ["H", 0.5, 0.8333, 0.303], ["H", 0.5, 0.3333, 0.303], ["H", 0.6667, 0.6667, 0.303], ["H", 0.8333, 0.0, 0.303], ["H", 0.6667, 0.1667, 0.303], ["H", 0.8333, 0.5, 0.303], ["H", 0.0, 0.8333, 0.303], ["H", 0.0, 0.3333, 0.303], ["Si", 0.0008, 0.4992, 0.9987], ["Si", 0.1682, 0.8359, 0.9973], ["Si", 0.9985, 0.9988, 0.9982], ["Si", 0.1635, 0.3311, 0.0004], ["Si", 0.3302, 0.6641, 0.0015], ["Si", 0.3384, 0.1723, 0.998], ["Si", 0.5, 0.5029, 0.0009], ["Si", 0.6599, 0.8326, 0.9996], ["Si", 0.5022, 0.0056, 1.0], ["Si", 0.6712, 0.3332, 0.0009], ["Si", 0.8307, 0.6661, 0.9981], ["Si", 0.8365, 0.1685, 0.0003], ["C", 0.1657, 0.669, 0.0117], ["C", 0.3338, 0.003, 0.0109], ["C", 0.167, 0.1657, 0.0111], ["C", 0.3314, 0.4975, 0.013], ["C", 0.4964, 0.8352, 0.0123], ["C", 0.5027, 0.3363, 0.0119], ["C", 0.6663, 0.6685, 0.0119], ["C", 0.8322, 0.9988, 0.0115], ["C", 0.6689, 0.1663, 0.013], ["C", 0.835, 0.5025, 0.0118], ["C", 0.9998, 0.833, 0.0108], ["C", 0.0007, 0.3338, 0.0125], ["Si", 0.166, 0.6675, 0.0483], ["Si", 0.3329, 0.0002, 0.048], ["Si", 0.1666, 0.166, 0.0481], ["Si", 0.3328, 0.4992, 0.0492], ["Si", 0.4994, 0.8341, 0.0488], ["Si", 0.5003, 0.3337, 0.0486], ["Si", 0.6672, 0.6671, 0.0485], ["Si", 0.8334, 0.9996, 0.0483], ["Si", 0.6671, 0.1663, 0.0491], ["Si", 0.8341, 0.5011, 0.0483], ["Si", 0.0001, 0.833, 0.0478], ["Si", 0.0001, 0.3335, 0.0488], ["C", 0.1667, 0.5, 0.0609], ["C", 0.3333, 0.8333, 0.0609], ["C", 0.1667, 1.0, 0.0609], ["C", 0.3333, 0.3333, 0.0609], ["C", 0.5, 0.6667, 0.0609], ["C", 0.5, 0.1667, 0.0609], ["C", 0.6667, 0.5, 0.0609], ["C", 0.8333, 0.8333, 0.0609], ["C", 0.6667, 1.0, 0.0609], ["C", 0.8333, 0.3333, 0.0609], ["C", 0.0, 0.6667, 0.0609], ["C", 0.0, 0.1667, 0.0609], ["Si", 0.1667, 0.5, 0.0976], ["Si", 0.3333, 0.8333, 0.0976], ["Si", 0.1667, 1.0, 0.0976], ["Si", 0.3333, 0.3333, 0.0976], ["Si", 0.5, 0.6667, 0.0976], ["Si", 0.5, 0.1667, 0.0976], ["Si", 0.6667, 0.5, 0.0976], ["Si", 0.8333, 0.8333, 0.0976], ["Si", 0.6667, 1.0, 0.0976], ["Si", 0.8333, 0.3333, 0.0976], ["Si", 0.0, 0.6667, 0.0976], ["Si", 0.0, 0.1667, 0.0976], ["C", 0.1667, 0.6667, 0.1098], ["C", 0.3333, 0.0, 0.1098], ["C", 0.1667, 0.1667, 0.1098], ["C", 0.3333, 0.5, 0.1098], ["C", 0.5, 0.8333, 0.1098], ["C", 0.5, 0.3333, 0.1098], ["C", 0.6667, 0.6667, 0.1098], ["C", 0.8333, 0.0, 0.1098], ["C", 0.6667, 0.1667, 0.1098], ["C", 0.8333, 0.5, 0.1098], ["C", 0.0, 0.8333, 0.1098], ["C", 0.0, 0.3333, 0.1098], ["Si", 0.1667, 0.6667, 0.1464], ["Si", 0.3333, 0.0, 0.1464], ["Si", 0.1667, 0.1667, 0.1464], ["Si", 0.3333, 0.5, 0.1464], ["Si", 0.5, 0.8333, 0.1464], ["Si", 0.5, 0.3333, 0.1464], ["Si", 0.6667, 0.6667, 0.1464], ["Si", 0.8333, 0.0, 0.1464], ["Si", 0.6667, 0.1667, 0.1464], ["Si", 0.8333, 0.5, 0.1464], ["Si", 0.0, 0.8333, 0.1464], ["Si", 0.0, 0.3333, 0.1464], ["C", 1.0, 0.5, 0.1585], ["C", 0.1667, 0.8333, 0.1585], ["C", 0.0, 0.0, 0.1585], ["C", 0.1667, 0.3333, 0.1585], ["C", 0.3333, 0.6667, 0.1585], ["C", 0.3333, 0.1667, 0.1585], ["C", 0.5, 0.5, 0.1585], ["C", 0.6667, 0.8333, 0.1585], ["C", 0.5, 1.0, 0.1585], ["C", 0.6667, 0.3333, 0.1585], ["C", 0.8333, 0.6667, 0.1585], ["C", 0.8333, 0.1667, 0.1585], ["Si", 1.0, 0.5, 0.1952], ["Si", 0.1667, 0.8333, 0.1952], ["Si", 0.0, 0.0, 0.1952], ["Si", 0.1667, 0.3333, 0.1952], ["Si", 0.3333, 0.6667, 0.1952], ["Si", 0.3333, 0.1667, 0.1952], ["Si", 0.5, 0.5, 0.1952], ["Si", 0.6667, 0.8333, 0.1952], ["Si", 0.5, 1.0, 0.1952], ["Si", 0.6667, 0.3333, 0.1952], ["Si", 0.8333, 0.6667, 0.1952], ["Si", 0.8333, 0.1667, 0.1952], ["C", 0.1667, 0.6667, 0.2074], ["C", 0.3333, 0.0, 0.2074], ["C", 0.1667, 0.1667, 0.2074], ["C", 0.3333, 0.5, 0.2074], ["C", 0.5, 0.8333, 0.2074], ["C", 0.5, 0.3333, 0.2074], ["C", 0.6667, 0.6667, 0.2074], ["C", 0.8333, 0.0, 0.2074], ["C", 0.6667, 0.1667, 0.2074], ["C", 0.8333, 0.5, 0.2074], ["C", 0.0, 0.8333, 0.2074], ["C", 0.0, 0.3333, 0.2074], ["H", 0.1667, 0.6667, 0.2282], ["H", 0.3333, 0.0, 0.2282], ["H", 0.1667, 0.1667, 0.2282], ["H", 0.3333, 0.5, 0.2282], ["H", 0.5, 0.8333, 0.2282], ["H", 0.5, 0.3333, 0.2282], ["H", 0.6667, 0.6667, 0.2282], ["H", 0.8333, 0.0, 0.2282], ["H", 0.6667, 0.1667, 0.2282], ["H", 0.8333, 0.5, 0.2282], ["H", 0.0, 0.8333, 0.2282], ["H", 0.0, 0.3333, 0.2282], ["O", 0.1127, 0.7905, 0.7961], ["O", 0.0773, 0.2994, 0.8603], ["O", 0.4706, 0.4044, 0.6744], ["Ca", 0.8884, 0.5881, 0.8192], ["Nb", 0.0177, 0.4735, 0.7379], ["Nb", 0.0092, 0.3394, 0.5891], ["O", 1.0, 0.1972, 0.609], ["O", 0.5779, 0.736, 0.7078], ["Ca", 0.209, 0.0479, 0.8057], ["Ca", 0.1128, 0.1117, 0.7258], ["Nb", 0.6586, 0.1718, 0.588], ["O", 0.6492, 0.3145, 0.7103], ["O", 0.3295, 0.6457, 0.9701], ["O", 0.0046, 0.495, 0.9679], ["O", 0.656, 0.5281, 0.6056], ["O", 0.2654, 0.5025, 0.6614], ["O", 0.8214, 0.6655, 0.9662], ["O", 0.3384, 0.6986, 0.5653], ["O", 0.7986, 0.0163, 0.687], ["Nb", 0.0583, 0.1131, 0.8699], ["Ca", 0.3607, 0.5393, 0.7113], ["O", 0.3721, 0.2716, 0.7971], ["O", 0.2931, 0.8211, 0.6056], ["Ca", 0.2025, 0.6261, 0.7877], ["Ca", 0.4584, 0.8246, 0.9432], ["Ca", 0.1464, 0.1219, 0.5919], ["O", 0.8344, 0.194, 0.5624], ["O", 0.4897, 0.5069, 0.9683], ["O", 0.9637, 0.7961, 0.9125], ["O", 0.8413, 0.177, 0.9683], ["O", 0.8338, 0.7241, 0.766], ["O", 0.872, 0.666, 0.8569], ["Nb", 0.8434, 0.758, 0.8844], ["Nb", 0.3207, 0.4794, 0.9483], ["Ca", 0.8031, 0.8466, 0.9434], ["O", 0.1411, 0.3272, 0.5632], ["O", 0.1536, 0.118, 0.8982], ["O", 0.1042, 0.1427, 0.6515], ["Nb", 0.4988, 0.3611, 0.5896], ["O", 0.1652, 0.3362, 0.9678], ["Ca", 0.4944, 0.569, 0.6409], ["O", 0.6375, 0.8252, 0.9685], ["O", 0.1715, 0.8424, 0.9653], ["O", 0.1479, 0.8255, 0.5612], ["O", 0.5241, 0.0117, 0.5633], ["O", 0.6617, 0.6612, 0.8982], ["O", 0.4385, 0.7635, 0.6353], ["Nb", 0.1215, 0.6848, 0.5867], ["O", 0.377, 0.4158, 0.8481], ["O", 0.4657, 0.4194, 0.7306], ["O", 0.0709, 0.5098, 0.8221], ["Nb", 0.4502, 0.4418, 0.8143], ["O", 0.5363, 0.6785, 0.6007], ["O", 0.6778, 0.2733, 0.9213], ["O", 0.9456, 0.295, 0.6628], ["O", 0.3287, 0.5296, 0.8069], ["O", 0.3461, 0.1987, 0.5636], ["Nb", 0.0267, 0.8025, 0.7648], ["O", 0.2947, 0.618, 0.862], ["Ca", 0.177, 0.0393, 0.9412], ["O", 0.525, 0.2044, 0.6053], ["O", 0.6751, 0.3171, 0.9698], ["O", 0.9902, 0.9099, 0.6982], ["Nb", 0.6894, 0.1557, 0.9457], ["Nb", 0.9921, 0.7235, 0.7007], ["Ca", 0.1937, 0.6557, 0.6435], ["O", 0.6764, 0.826, 0.5623], ["O", 0.995, 0.9977, 0.9665], ["O", 0.1311, 0.0652, 0.8424], ["Nb", 0.4719, 0.8144, 0.601], ["Nb", 0.4751, 0.3089, 0.7032], ["O", 0.5155, 0.0217, 0.9674], ["O", 0.6507, 0.3177, 0.5623], ["O", 0.6412, 0.0027, 0.6076], ["O", 0.9784, 0.526, 0.7051], ["Ca", 0.4221, 0.5384, 0.8897], ["O", 0.1041, 0.7833, 0.732], ["O", 0.3692, 0.3842, 0.923], ["O", 0.1349, 0.5167, 0.6058], ["O", 0.3309, 0.6067, 0.9218], ["O", 0.8325, 0.6761, 0.5616], ["O", 0.3541, 0.3393, 0.6102], ["O", 0.1554, 0.307, 0.703], ["O", 0.8524, 0.863, 0.6086], ["Ca", 0.5527, 0.3678, 0.9426], ["O", 0.3517, 0.187, 0.9666], ["O", 0.0101, 0.5089, 0.5621], ["O", 0.7921, 0.6465, 0.7049], ["O", 0.871, 0.9432, 0.873], ["Ca", 0.7996, 0.2265, 0.6979], ["O", 0.8279, 0.3144, 0.6035], ["Nb", 0.2007, 0.4724, 0.8409], ["Ca", 0.6979, 0.5152, 0.745], ["Ca", 0.9946, 0.6487, 0.9443], ["O", 0.7165, 0.7714, 0.6579], ["O", 0.6461, 0.5267, 0.8086], ["Ca", 0.1836, 0.0087, 0.6674], ["O", 0.0064, 0.6852, 0.6106], ["O", 0.0027, 0.0005, 0.5618], ["O", 0.1007, 0.7675, 0.6705], ["O", 0.9212, 0.2789, 0.7361], ["O", 0.3063, 0.1247, 0.7026], ["O", 0.6666, 0.0023, 0.9255], ["O", 0.1021, 0.0016, 0.7648], ["Ca", 0.836, 0.0205, 0.6376], ["Nb", 0.7524, 0.8236, 0.6914], ["O", 0.5185, 0.4981, 0.5617], ["Nb", 0.1215, 0.3096, 0.6676], ["Nb", 0.7313, 0.7203, 0.5878], ["O", 0.2137, 0.5525, 0.7451], ["O", 0.9496, 0.545, 0.7647]]}, "structure_after_r2scan": {"lattice_angstrom": [[9.228, 5.328, 0.0], [-9.228, 5.328, 0.0], [0.0, 0.0, 51.591]], "sites_fractional": [["Si", 0.0027, 0.5061, 0.5309], ["Si", 0.1659, 0.8374, 0.5297], ["Si", 0.9986, 0.0009, 0.5323], ["Si", 0.1644, 0.3342, 0.5317], ["Si", 0.3354, 0.6738, 0.5329], ["Si", 0.334, 0.1713, 0.5314], ["Si", 0.5038, 0.5001, 0.5305], ["Si", 0.6658, 0.8336, 0.5315], ["Si", 0.504, 0.0014, 0.5314], ["Si", 0.6651, 0.332, 0.5303], ["Si", 0.8349, 0.6698, 0.5302], ["Si", 0.836, 0.1723, 0.5308], ["C", 0.1689, 0.6705, 0.519], ["C", 0.3364, 0.004, 0.52], ["C", 0.1665, 0.1689, 0.5195], ["C", 0.3344, 0.5031, 0.5211], ["C", 0.5009, 0.8347, 0.5192], ["C", 0.5004, 0.3336, 0.5182], ["C", 0.6675, 0.6689, 0.5187], ["C", 0.8322, 0.0023, 0.5199], ["C", 0.6679, 0.1679, 0.5186], ["C", 0.8332, 0.5009, 0.5195], ["C", 0.9998, 0.8359, 0.5184], ["C", 0.0017, 0.3382, 0.5189], ["Si", 0.1673, 0.667, 0.4824], ["Si", 0.3342, 0.001, 0.4826], ["Si", 0.1665, 0.167, 0.4827], ["Si", 0.3333, 0.5006, 0.4831], ["Si", 0.5, 0.8333, 0.4826], ["Si", 0.4998, 0.333, 0.482], ["Si", 0.6668, 0.6673, 0.4822], ["Si", 0.8329, 0.0002, 0.4828], ["Si", 0.6667, 0.1664, 0.4822], ["Si", 0.8333, 0.4999, 0.4824], ["Si", 0.9997, 0.8339, 0.4822], ["Si", 0.0003, 0.3341, 0.4823], ["C", 0.1667, 0.5, 0.4703], ["C", 0.3333, 0.8333, 0.4703], ["C", 0.1667, 1.0, 0.4703], ["C", 0.3333, 0.3333, 0.4703], ["C", 0.5, 0.6667, 0.4703], ["C", 0.5, 0.1667, 0.4703], ["C", 0.6667, 0.5, 0.4703], ["C", 0.8333, 0.8333, 0.4703], ["C", 0.6667, 1.0, 0.4703], ["C", 0.8333, 0.3333, 0.4703], ["C", 0.0, 0.6667, 0.4703], ["C", 0.0, 0.1667, 0.4703], ["Si", 0.1667, 0.5, 0.4336], ["Si", 0.3333, 0.8333, 0.4336], ["Si", 0.1667, 1.0, 0.4336], ["Si", 0.3333, 0.3333, 0.4336], ["Si", 0.5, 0.6667, 0.4336], ["Si", 0.5, 0.1667, 0.4336], ["Si", 0.6667, 0.5, 0.4336], ["Si", 0.8333, 0.8333, 0.4336], ["Si", 0.6667, 1.0, 0.4336], ["Si", 0.8333, 0.3333, 0.4336], ["Si", 0.0, 0.6667, 0.4336], ["Si", 0.0, 0.1667, 0.4336], ["C", 0.1667, 0.6667, 0.4213], ["C", 0.3333, 0.0, 0.4213], ["C", 0.1667, 0.1667, 0.4213], ["C", 0.3333, 0.5, 0.4213], ["C", 0.5, 0.8333, 0.4213], ["C", 0.5, 0.3333, 0.4213], ["C", 0.6667, 0.6667, 0.4213], ["C", 0.8333, 0.0, 0.4213], ["C", 0.6667, 0.1667, 0.4213], ["C", 0.8333, 0.5, 0.4213], ["C", 0.0, 0.8333, 0.4213], ["C", 0.0, 0.3333, 0.4213], ["Si", 0.1667, 0.6667, 0.3848], ["Si", 0.3333, 0.0, 0.3848], ["Si", 0.1667, 0.1667, 0.3848], ["Si", 0.3333, 0.5, 0.3848], ["Si", 0.5, 0.8333, 0.3848], ["Si", 0.5, 0.3333, 0.3848], ["Si", 0.6667, 0.6667, 0.3848], ["Si", 0.8333, 0.0, 0.3848], ["Si", 0.6667, 0.1667, 0.3848], ["Si", 0.8333, 0.5, 0.3848], ["Si", 0.0, 0.8333, 0.3848], ["Si", 0.0, 0.3333, 0.3848], ["C", 1.0, 0.5, 0.3727], ["C", 0.1667, 0.8333, 0.3727], ["C", 0.0, 0.0, 0.3727], ["C", 0.1667, 0.3333, 0.3727], ["C", 0.3333, 0.6667, 0.3727], ["C", 0.3333, 0.1667, 0.3727], ["C", 0.5, 0.5, 0.3727], ["C", 0.6667, 0.8333, 0.3727], ["C", 0.5, 1.0, 0.3727], ["C", 0.6667, 0.3333, 0.3727], ["C", 0.8333, 0.6667, 0.3727], ["C", 0.8333, 0.1667, 0.3727], ["Si", 1.0, 0.5, 0.336], ["Si", 0.1667, 0.8333, 0.336], ["Si", 0.0, 0.0, 0.336], ["Si", 0.1667, 0.3333, 0.336], ["Si", 0.3333, 0.6667, 0.336], ["Si", 0.3333, 0.1667, 0.336], ["Si", 0.5, 0.5, 0.336], ["Si", 0.6667, 0.8333, 0.336], ["Si", 0.5, 1.0, 0.336], ["Si", 0.6667, 0.3333, 0.336], ["Si", 0.8333, 0.6667, 0.336], ["Si", 0.8333, 0.1667, 0.336], ["C", 0.1667, 0.6667, 0.3237], ["C", 0.3333, 0.0, 0.3237], ["C", 0.1667, 0.1667, 0.3237], ["C", 0.3333, 0.5, 0.3237], ["C", 0.5, 0.8333, 0.3237], ["C", 0.5, 0.3333, 0.3237], ["C", 0.6667, 0.6667, 0.3237], ["C", 0.8333, 0.0, 0.3237], ["C", 0.6667, 0.1667, 0.3237], ["C", 0.8333, 0.5, 0.3237], ["C", 0.0, 0.8333, 0.3237], ["C", 0.0, 0.3333, 0.3237], ["H", 0.1667, 0.6667, 0.303], ["H", 0.3333, 0.0, 0.303], ["H", 0.1667, 0.1667, 0.303], ["H", 0.3333, 0.5, 0.303], ["H", 0.5, 0.8333, 0.303], ["H", 0.5, 0.3333, 0.303], ["H", 0.6667, 0.6667, 0.303], ["H", 0.8333, 0.0, 0.303], ["H", 0.6667, 0.1667, 0.303], ["H", 0.8333, 0.5, 0.303], ["H", 0.0, 0.8333, 0.303], ["H", 0.0, 0.3333, 0.303], ["Si", 0.0004, 0.4989, 0.999], ["Si", 0.1682, 0.8353, 0.9978], ["Si", 0.0001, 0.999, 0.9986], ["Si", 0.1636, 0.3309, 0.0009], ["Si", 0.3301, 0.6627, 0.0015], ["Si", 0.3379, 0.1702, 0.9988], ["Si", 0.5004, 0.5016, 0.0015], ["Si", 0.6608, 0.8309, 1.0], ["Si", 0.5019, 0.0035, 0.0003], ["Si", 0.6713, 0.3318, 0.0012], ["Si", 0.8309, 0.6658, 0.9987], ["Si", 0.8367, 0.168, 0.0007], ["C", 0.1661, 0.668, 0.0117], ["C", 0.3341, 0.0017, 0.0112], ["C", 0.1674, 0.1656, 0.0114], ["C", 0.3319, 0.497, 0.0131], ["C", 0.4966, 0.8336, 0.0123], ["C", 0.503, 0.3351, 0.012], ["C", 0.6663, 0.6673, 0.0123], ["C", 0.8327, 0.9982, 0.0115], ["C", 0.6686, 0.1648, 0.0131], ["C", 0.8346, 0.5014, 0.012], ["C", 0.0002, 0.8327, 0.011], ["C", 0.0006, 0.3335, 0.0127], ["Si", 0.1662, 0.6674, 0.0483], ["Si", 0.333, 0.9999, 0.0482], ["Si", 0.1666, 0.166, 0.0483], ["Si", 0.3328, 0.4991, 0.0493], ["Si", 0.4993, 0.8338, 0.0488], ["Si", 0.5005, 0.3336, 0.0487], ["Si", 0.6671, 0.6668, 0.0487], ["Si", 0.8334, 0.9995, 0.0483], ["Si", 0.667, 0.166, 0.0492], ["Si", 0.834, 0.5009, 0.0484], ["Si", 0.0001, 0.833, 0.0479], ["Si", 0.0, 0.3335, 0.0489], ["C", 0.1667, 0.5, 0.0609], ["C", 0.3333, 0.8333, 0.0609], ["C", 0.1667, 1.0, 0.0609], ["C", 0.3333, 0.3333, 0.0609], ["C", 0.5, 0.6667, 0.0609], ["C", 0.5, 0.1667, 0.0609], ["C", 0.6667, 0.5, 0.0609], ["C", 0.8333, 0.8333, 0.0609], ["C", 0.6667, 1.0, 0.0609], ["C", 0.8333, 0.3333, 0.0609], ["C", 0.0, 0.6667, 0.0609], ["C", 0.0, 0.1667, 0.0609], ["Si", 0.1667, 0.5, 0.0976], ["Si", 0.3333, 0.8333, 0.0976], ["Si", 0.1667, 1.0, 0.0976], ["Si", 0.3333, 0.3333, 0.0976], ["Si", 0.5, 0.6667, 0.0976], ["Si", 0.5, 0.1667, 0.0976], ["Si", 0.6667, 0.5, 0.0976], ["Si", 0.8333, 0.8333, 0.0976], ["Si", 0.6667, 1.0, 0.0976], ["Si", 0.8333, 0.3333, 0.0976], ["Si", 0.0, 0.6667, 0.0976], ["Si", 0.0, 0.1667, 0.0976], ["C", 0.1667, 0.6667, 0.1098], ["C", 0.3333, 0.0, 0.1098], ["C", 0.1667, 0.1667, 0.1098], ["C", 0.3333, 0.5, 0.1098], ["C", 0.5, 0.8333, 0.1098], ["C", 0.5, 0.3333, 0.1098], ["C", 0.6667, 0.6667, 0.1098], ["C", 0.8333, 0.0, 0.1098], ["C", 0.6667, 0.1667, 0.1098], ["C", 0.8333, 0.5, 0.1098], ["C", 0.0, 0.8333, 0.1098], ["C", 0.0, 0.3333, 0.1098], ["Si", 0.1667, 0.6667, 0.1464], ["Si", 0.3333, 0.0, 0.1464], ["Si", 0.1667, 0.1667, 0.1464], ["Si", 0.3333, 0.5, 0.1464], ["Si", 0.5, 0.8333, 0.1464], ["Si", 0.5, 0.3333, 0.1464], ["Si", 0.6667, 0.6667, 0.1464], ["Si", 0.8333, 0.0, 0.1464], ["Si", 0.6667, 0.1667, 0.1464], ["Si", 0.8333, 0.5, 0.1464], ["Si", 0.0, 0.8333, 0.1464], ["Si", 0.0, 0.3333, 0.1464], ["C", 1.0, 0.5, 0.1585], ["C", 0.1667, 0.8333, 0.1585], ["C", 0.0, 0.0, 0.1585], ["C", 0.1667, 0.3333, 0.1585], ["C", 0.3333, 0.6667, 0.1585], ["C", 0.3333, 0.1667, 0.1585], ["C", 0.5, 0.5, 0.1585], ["C", 0.6667, 0.8333, 0.1585], ["C", 0.5, 1.0, 0.1585], ["C", 0.6667, 0.3333, 0.1585], ["C", 0.8333, 0.6667, 0.1585], ["C", 0.8333, 0.1667, 0.1585], ["Si", 1.0, 0.5, 0.1952], ["Si", 0.1667, 0.8333, 0.1952], ["Si", 0.0, 0.0, 0.1952], ["Si", 0.1667, 0.3333, 0.1952], ["Si", 0.3333, 0.6667, 0.1952], ["Si", 0.3333, 0.1667, 0.1952], ["Si", 0.5, 0.5, 0.1952], ["Si", 0.6667, 0.8333, 0.1952], ["Si", 0.5, 1.0, 0.1952], ["Si", 0.6667, 0.3333, 0.1952], ["Si", 0.8333, 0.6667, 0.1952], ["Si", 0.8333, 0.1667, 0.1952], ["C", 0.1667, 0.6667, 0.2074], ["C", 0.3333, 0.0, 0.2074], ["C", 0.1667, 0.1667, 0.2074], ["C", 0.3333, 0.5, 0.2074], ["C", 0.5, 0.8333, 0.2074], ["C", 0.5, 0.3333, 0.2074], ["C", 0.6667, 0.6667, 0.2074], ["C", 0.8333, 0.0, 0.2074], ["C", 0.6667, 0.1667, 0.2074], ["C", 0.8333, 0.5, 0.2074], ["C", 0.0, 0.8333, 0.2074], ["C", 0.0, 0.3333, 0.2074], ["H", 0.1667, 0.6667, 0.2282], ["H", 0.3333, 0.0, 0.2282], ["H", 0.1667, 0.1667, 0.2282], ["H", 0.3333, 0.5, 0.2282], ["H", 0.5, 0.8333, 0.2282], ["H", 0.5, 0.3333, 0.2282], ["H", 0.6667, 0.6667, 0.2282], ["H", 0.8333, 0.0, 0.2282], ["H", 0.6667, 0.1667, 0.2282], ["H", 0.8333, 0.5, 0.2282], ["H", 0.0, 0.8333, 0.2282], ["H", 0.0, 0.3333, 0.2282], ["O", 0.1109, 0.7619, 0.7915], ["O", 0.0678, 0.2614, 0.8552], ["O", 0.4525, 0.3651, 0.6722], ["Ca", 0.8969, 0.5641, 0.8205], ["Nb", 0.017, 0.4198, 0.737], ["Nb", 0.0179, 0.3575, 0.5887], ["O", 0.0511, 0.2576, 0.6141], ["O", 0.5708, 0.6388, 0.7153], ["Ca", 0.2031, 0.0222, 0.7956], ["Ca", 0.0592, 0.0395, 0.7147], ["Nb", 0.6695, 0.1695, 0.5874], ["O", 0.5986, 0.2088, 0.7006], ["O", 0.3289, 0.6417, 0.9699], ["O", 0.0027, 0.4962, 0.9682], ["O", 0.6456, 0.5074, 0.6061], ["O", 0.2404, 0.4522, 0.6566], ["O", 0.8226, 0.667, 0.9669], ["O", 0.3357, 0.6974, 0.5647], ["O", 0.8022, 0.9438, 0.7026], ["Nb", 0.073, 0.0847, 0.863], ["Ca", 0.3312, 0.4531, 0.7025], ["O", 0.3856, 0.249, 0.7955], ["O", 0.3182, 0.8249, 0.6051], ["Ca", 0.2069, 0.5938, 0.785], ["Ca", 0.4645, 0.8194, 0.9432], ["Ca", 0.1374, 0.1223, 0.5929], ["O", 0.8424, 0.2002, 0.5628], ["O", 0.4896, 0.5019, 0.9687], ["O", 0.947, 0.7852, 0.9129], ["O", 0.8419, 0.176, 0.9687], ["O", 0.8167, 0.6485, 0.7633], ["O", 0.9022, 0.6464, 0.8587], ["Nb", 0.8458, 0.7374, 0.8822], ["Nb", 0.3232, 0.4748, 0.949], ["Ca", 0.8098, 0.8537, 0.9439], ["O", 0.1433, 0.3294, 0.5639], ["O", 0.1676, 0.0911, 0.8915], ["O", 0.0717, 0.0777, 0.6449], ["Nb", 0.4918, 0.3359, 0.5881], ["O", 0.1651, 0.3359, 0.9684], ["Ca", 0.4811, 0.5214, 0.6382], ["O", 0.6396, 0.8201, 0.9689], ["O", 0.1708, 0.8426, 0.9657], ["O", 0.1571, 0.8369, 0.5614], ["O", 0.5271, 0.0052, 0.5633], ["O", 0.6564, 0.6309, 0.8913], ["O", 0.4867, 0.7903, 0.6322], ["Nb", 0.1355, 0.709, 0.5883], ["O", 0.3603, 0.3714, 0.8479], ["O", 0.4069, 0.3083, 0.7245], ["O", 0.0794, 0.4937, 0.8206], ["Nb", 0.45, 0.41, 0.8155], ["O", 0.5088, 0.6463, 0.5986], ["O", 0.6659, 0.2606, 0.9215], ["O", 0.886, 0.1864, 0.6596], ["O", 0.3345, 0.5034, 0.8067], ["O", 0.3421, 0.1905, 0.5635], ["Nb", 0.0107, 0.7393, 0.7602], ["O", 0.2815, 0.5756, 0.8631], ["Ca", 0.1828, 0.0404, 0.9415], ["O", 0.5308, 0.1949, 0.6055], ["O", 0.6751, 0.3126, 0.9701], ["O", 0.9613, 0.8205, 0.6917], ["Nb", 0.6882, 0.1513, 0.9463], ["Nb", 0.9726, 0.6391, 0.6969], ["Ca", 0.2465, 0.656, 0.6424], ["O", 0.6525, 0.8149, 0.5637], ["O", 0.001, 0.9997, 0.9669], ["O", 0.1413, 0.0365, 0.8345], ["Nb", 0.4894, 0.8121, 0.595], ["Nb", 0.4357, 0.2236, 0.6949], ["O", 0.5157, 0.016, 0.9676], ["O", 0.6503, 0.3121, 0.5624], ["O", 0.6615, 0.0041, 0.604], ["O", 0.9434, 0.4402, 0.7041], ["Ca", 0.4142, 0.5045, 0.8898], ["O", 0.0852, 0.7053, 0.7276], ["O", 0.3558, 0.3617, 0.9244], ["O", 0.1317, 0.5356, 0.6063], ["O", 0.3512, 0.6037, 0.9215], ["O", 0.8322, 0.6733, 0.5621], ["O", 0.3533, 0.3173, 0.6104], ["O", 0.1154, 0.2422, 0.6926], ["O", 0.8137, 0.8234, 0.61], ["Ca", 0.549, 0.3585, 0.9434], ["O", 0.3514, 0.1826, 0.9674], ["O", 0.0145, 0.5195, 0.5633], ["O", 0.7698, 0.5704, 0.7025], ["O", 0.8847, 0.9215, 0.8678], ["Ca", 0.7891, 0.1663, 0.6995], ["O", 0.8341, 0.314, 0.6045], ["Nb", 0.1984, 0.4425, 0.8394], ["Ca", 0.6251, 0.4912, 0.7383], ["Ca", 0.9926, 0.6502, 0.945], ["O", 0.6753, 0.7286, 0.6618], ["O", 0.6462, 0.5027, 0.8153], ["Ca", 0.1185, 0.9069, 0.6555], ["O", 0.0523, 0.7546, 0.6137], ["O", 0.9948, 0.9987, 0.563], ["O", 0.0902, 0.6847, 0.6686], ["O", 0.9195, 0.2257, 0.7385], ["O", 0.2631, 0.0495, 0.6891], ["O", 0.6745, 0.9997, 0.9267], ["O", 0.0739, 0.935, 0.7557], ["Ca", 0.7681, 0.9548, 0.6381], ["Nb", 0.7364, 0.7496, 0.6948], ["O", 0.5249, 0.4914, 0.562], ["Nb", 0.0817, 0.2486, 0.6566], ["Nb", 0.7072, 0.6876, 0.5868], ["O", 0.2138, 0.4939, 0.7402], ["O", 0.981, 0.5052, 0.7658]]}, "definitions": "The barrier for holes is the channel's valence edge less the insulator's, and that for electrons is the insulator's conduction edge less the channel's. By our own rule, the glass's valence edge passes over one filled level for every 20 anions, which in oxides usually puts it 0.2 to 0.7 eV under the highest, and with nitrogen can put it further. Its conduction edge passes over up to as many empty levels that are spread over fewer than ten atoms.", "run_times": ["r²SCAN and HSE06 on the channel's crystal (8 atoms): 8 s on 16 vCPUs (Intel Xeon).", "melt, quench and vibrations of the glass with PET-MAD, 6 runs (99 atoms): 1,328 to 2,521 s each on 4 vCPUs (AMD EPYC, Intel Xeon).", "r²SCAN relaxation of the glass in the DFT code, 6 runs (99 atoms): 115 to 807 s each on 16 vCPUs (AMD EPYC, Intel Xeon).", "levels of the glass in the DFT code, once with HSE06 and twice with dielectric-dependent PBE0, 6 runs (99 atoms): 326 to 483 s each on 16 vCPUs (AMD EPYC, Intel Xeon).", "melt and quench of the insulator on the channel with PET-MAD, 10 runs (279 atoms): 787 to 3,043 s each on 16 vCPUs (AMD EPYC, Intel Xeon).", "r²SCAN relaxation of the stack in the DFT code, 10 runs (375 atoms): 302 to 831 s each on 16 vCPUs (Intel Xeon)."]}